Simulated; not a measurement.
{"formula": "CaZn3O4", "space_group": "Amm2", "property": "piezoelectric response", "method": {"name": "r²SCAN, from the Berry phases and stresses of strained cells, the Born charges and the vibrations at Γ, at 0 K", "program": "dft", "known_error": "In our tests of r²SCAN on three crystals like wurtzite, d₃₃ was 2 to 20% from the measured one, and a soft crystal's coefficients, or those whose electrons' and atoms' parts largely cancel, can be much further off."}, "notes": ["The remaining notes are on the crystal's structure and ground state.", "The gap of an oxide of Zn, Cd, In or tetravalent Sn in r²SCAN is often half the real one."], "caution": "Some of these results are doubtful; see the notes after them.", "values": {"largest_longitudinal_e_C_per_m2": null, "largest_longitudinal_d_pC_per_N": null, "largest_shear_d_pC_per_N": null, "size_of_hydrostatic_d_pC_per_N": null, "largest_longitudinal_g_mV_m_per_N": null, "largest_thickness_coupling_k2_percent": null, "largest_shear_thickness_coupling_k2_percent": null, "largest_clamped_film_e31f_C_per_m2": null, "largest_harvesting_figure_GPa": null, "e_C_per_m2": null, "d_pC_per_N": null}, "structure": {"cell": {"a": 3.318, "b": 7.494, "c": 8.043}, "sites": [["Ca", "2a", 0, 0, 0], ["Zn", "2a", 0, 0, 0.3939], ["Zn", "4e", 0.5, 0.202, 0.6757], ["O", "2b", 0.5, 0, 0.2429], ["O", "2b", 0.5, 0, 0.8198], ["O", "4d", 0, 0.2042, 0.5461]], "relaxed_in": "r²SCAN", "starting_structure": "a calculated one from the Alexandria database"}, "ground_state": {"method": "r²SCAN", "program": "dft", "energy_above_hull_meV_per_atom": 97, "magnetic_order": "none"}, "notes_on_the_results": {"notes": ["No reliable coefficients were found. A vibration at Γ is imaginary, at 49i cm⁻¹, so in r²SCAN the crystal would distort, unless zero-point motion or heat holds it. The response to a strain is given only at a minimum. That vibration's kinetic energy is 51% O and 47% Zn. Moving the atoms along the vibration at 49i cm⁻¹ would lower the space group to Pm."]}, "run_times": {"this_property": ["r²SCAN DFPT Γ-point phonons, permittivity and Born charges with their ground state (8 atoms, 144 k-points, further k-points of its own for the field's response): 53 s on 16 vCPUs (Intel Xeon)."]}}